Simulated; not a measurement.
{"formula": "ScMgRh4In2", "space_group": "P4/mmm", "property": "orbital make-up of the electronic states", "method": {"name": "r²SCAN, with Löwdin's projections of the states", "program": "our DFT code", "known_error": "In our tests on 61 crystals, our DFT code and VASP agreed within 0.05 eV on a centre and 1 point on a share nine times in ten, but another choice of orbitals often changes a share by 10 to 60% of itself, and typically moves a centre by 0.1 eV, or by 0.3 for an early metal's d and 0.7 for a metal's p."}, "notes": ["Our DFT code projects the states on free atoms' orbitals, made orthogonal by Löwdin's method, and our own script averages over energy, so counts and shares are approximate.", "A shell's centre is the mean energy of the middle 80% of its filled states, over all its element's atoms, and its marks are the means around their 10% and 90% points. Its count includes its share of the bonds, so a formally empty shell has one too.", "Energies are from the Fermi level, and states are counted down to −12 eV, or −17 for Sc 3d, In 5s and In 5p. A shell may have gaps between its marks, so its centre is a mean and needn't be a level. Weight in a distant band can pull a mark far out, and the centre too.", "Densities of states are of both spins, and are converged to about 5%, except beside narrow peaks and in dips. Those at the Fermi level are averaged over about 0.1 eV, so beside a steep edge they take in its tail.", "The rest of the states lies in shells that aren't named, such as most elements' outer s, or in no orbital, as between the atoms. Most metals' empty p shells aren't projected on, so their neighbours' counts and shares take in part of that weight.", "The d shell of Sc is wide enough to take in part of the neighbours' states, so its weight in the filled states and at the Fermi level can be too high.", "These states are calculated without spin–orbit coupling, which would split In 5p."], "structure": {"cell": {"a": 4.48, "c": 6.358}, "sites": [["Sc", "1a", 0, 0, 0], ["Mg", "1d", 0.5, 0.5, 0.5], ["Rh", "4i", 0, 0.5, 0.2524], ["In", "1b", 0, 0, 0.5], ["In", "1c", 0.5, 0.5, 0]], "relaxed_in": "r²SCAN", "starting_structure": "a calculated one from the Open Quantum Materials Database"}, "values": {"filled_shells": {"Sc 3d": {"electrons_per_atom": 1.7, "centre_eV": -2.49, "lower_mark_eV": -5.1, "upper_mark_eV": -0.7}, "Rh 4d": {"electrons_per_atom": 8.5, "centre_eV": -2.21, "lower_mark_eV": -3.8, "upper_mark_eV": -1.0}, "In 5s": {"electrons_per_atom": 1.2, "centre_eV": -6.39, "lower_mark_eV": -7.8, "upper_mark_eV": -2.2}, "In 5p": {"electrons_per_atom": 2.3, "centre_eV": -3.26, "lower_mark_eV": -5.1, "upper_mark_eV": -0.9}}, "states_at_the_fermi_level_per_eV_per_atom": 0.22, "mean_states_per_eV_per_atom_in_ranges_from_the_fermi_level": {"−1.5 to 0 eV": 0.92, "−0.3 to 0 eV": 0.29, "0 to 0.3 eV": 0.15, "0 to 1.5 eV": 0.39}, "shares_at_the_fermi_level_percent": {"Rh 4d": 58, "In 5p": 18, "Sc 3d": 11, "In 5s": 3, "the rest": 10}, "states_at_the_fermi_level_per_eV_per_atom_of_its_element": {"Sc 3d": 0.19, "Rh 4d": 0.26, "In 5s": 0.03, "In 5p": 0.15}}, "ground_state": {"method": "r²SCAN", "program": "our DFT code", "energy_above_hull_meV_per_atom": 0, "magnetic_order": "none"}, "notes_on_the_results": {"notes": ["Within 1.5 eV of the Fermi level the density of states, per eV and atom and averaged over about 0.1 eV, is highest (2.00) at the lower end of that range. Within 1.5 eV of the Fermi level it is lowest (0.15) at +0.20 eV."]}, "run_times": {"this_property": ["Our DFT code, r²SCAN single point with density of states (8 atoms, 384 k-points, 2,475-point k-mesh for the density of states): 13 s on 16 vCPUs (AMD EPYC)."]}}